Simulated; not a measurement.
{"formula": "BiCu3S3", "space_group": "P2_12_12_1", "property": "the gap and the moments in a hybrid functional", "method": {"name": "a hybrid functional, starting from the crystal as relaxed in r²SCAN", "program": "dft", "settings": {"hybrid": "r2SCANh"}, "run_in": "r²SCANh", "as_run": ["The DFT code calculated the crystal as relaxed in r²SCAN, with no atom moved, in r²SCANh, which has 10% exact exchange at every range, with the rest of exchange and correlation from r²SCAN."], "in_general": "Bands and any moments are made self-consistent in the hybrid from the ground state's magnetic order, with atoms held and without spin–orbit coupling. The less a crystal screens, the more exact exchange it needs. In our tests against 125 nonmagnetic solids' measured gaps, HSE06 was mostly nearer where PBE0 gave under 5 eV, which averaged 0.5 too wide. PBE0 was nearer above. Beyond 6.5 eV both fell short. The DFT code gives the levels and the moments, and our own scripts find the band edges among them.", "caveats": ["Spin–orbit coupling, which is left out, may narrow or close this gap. In our tests on 266 insulators with bismuth, pooled over methods from PBE and r²SCAN to hybrids and G₀W₀, it took 0.45 eV off the gap in the median, and up to 1.7."]}, "notes": ["The DFT code calculated the crystal as relaxed in r²SCAN, with no atom moved, in r²SCANh, which has 10% exact exchange at every range, with the rest of exchange and correlation from r²SCAN."], "values": {"band_gap_by_r²SCANh_in_eV": 1.59}, "structure": {"cell": {"a": 6.659, "b": 7.73, "c": 10.46}, "sites": [["Bi", "4a", 0.1232, 0.1961, 0.263], ["Cu", "4a", 0.0256, 0.5599, 0.5417], ["Cu", "4a", 0.0645, 0.1734, 0.5962], ["Cu", "4a", 0.1282, 0.3637, 0.9145], ["S", "4a", 0.0932, 0.8088, 0.4271], ["S", "4a", 0.1019, 0.8271, 0.0585], ["S", "4a", 0.118, 0.5514, 0.7491]], "relaxed_in": "r²SCAN", "starting_structure": "a measured one from the Crystallography Open Database"}, "notes_on_the_results": {"notes": ["Band gap (r²SCANh): 1.59 eV, indirect, from Γ to a point near k = (0.5, 0.12, 0.5). The least direct gap is 1.74 eV, at a point near k = (0, 0.17, 0). Spin–orbit coupling, which is left out, may narrow or close this gap. In our tests on 266 insulators with bismuth, pooled over methods from PBE and r²SCAN to hybrids and G₀W₀, it took 0.45 eV off the gap in the median, and up to 1.7. r²SCAN's own gap is 1.00 eV, and its least direct gap is 1.14 eV. Here k is in the reciprocal axes of the conventional cell."]}, "run_times": {"this_calculation": ["r²SCANh single point (28 atoms, 36 k-points): 41 s on 32 vCPUs (AMD EPYC).", "r²SCANh single point with band energies (28 atoms, 36 k-points, bands at 9 k-points): 3.5 min on 32 vCPUs (Intel Xeon).", "Together these used 2.2 vCPU-hours."]}}